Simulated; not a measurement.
{"material": "amorphous Sc₀.₈B₀.₂O₁.₅ on GaN", "family": "amorphous insulators on GaN and silicon carbide", "design": {"channel": "GaN", "host": "Sc", "guest": "B", "share": 0.2, "nitrogen": 0}, "what": "one periodic stack of amorphous Sc₀.₈B₀.₂O₁.₅ and GaN(0001), with two interfaces", "formula": "Ga120Sc37B9H18N120O78", "method": "Quenched from the melt with the learned potential PET-MAD, and partly relaxed in r²SCAN with the channel's inner planes held. The barriers use this stack's line-up, HSE06 edges for the channel, and dielectric-dependent PBE0 edges for the vibrating glass. The channel is two mirrored halves, whose backs are capped with hydrogen and face each other across a gap.", "check_against_measurements": {"summary": "Barriers for holes were compared with 18 photoemission values from three groups, mostly of simple oxides on GaN. A change of insulator within one group's values was 0.63 eV off, against 1.03 eV for predicting no change, but among the metal oxides alone it was hardly better than predicting no change. Barriers for electrons failed the same check (1.6 eV off, no better than no change), and oxynitrides, the interface's own dipole and the other properties are unchecked.", "properties": {"barrier for holes": {"bar": "missed, with an error in a change of 0.63 eV, where 0.5 was allowed and predicting no change gives 1.03", "least_change_taken_as_resolved": "0.65 eV"}}, "failed": {"barrier for electrons": "an error in a change of 1.63 eV, against a bar of 0.50 and 1.60 for predicting no change"}}, "known_limit": "Against 12 measured cases on GaN and SiC, ten of this method's conduction edges were within about 0.8 eV, as often high as low. MgO's was about 3 eV too low, and that of an oxide of Al and Ti 1.5 eV too high. So a change in the barrier for electrons between insulators was no better than predicting none.", "caveats": ["By our own rule, a cell is partly crystallised if its cations' strongest Bragg peak is over half a perfect crystal's. Glassy ones have 0.15 to 0.4 of it, and some lie between.", "The hybrid's gaps of these glasses can miss those of real films by about 2 eV either way. Silica's is 9.9 eV against a measured 8.9 (Afanas'ev and Stesmans, 2000), and MgO's barriers on GaN are 2.3 eV for holes and 0.1 for electrons, against a measured 1.2 and 2.8 (Supardan and colleagues, 2019)."], "quench_ps": 13.8, "partly_crystallised": false, "strongest_bragg_peak_of_the_cations": 0.45, "barriers_ev": {"electrons": 2.34, "holes": 0.935}, "r2scan_gap_at_one_k_point_ev": 1.874, "largest_force_left_ev_angstrom": 0.552, "structure_from_learned_potential": {"lattice_angstrom": [[9.567, 5.524, 0.0], [-9.567, 5.524, 0.0], [0.0, 0.0, 45.856]], "sites_fractional": [["Ga", 0.9977, 0.5036, 0.6131], ["Ga", 0.1703, 0.8361, 0.6137], ["Ga", 0.0025, 0.0025, 0.6125], ["Ga", 0.1696, 0.3376, 0.6108], ["Ga", 0.3371, 0.6712, 0.6116], ["Ga", 0.3346, 0.1692, 0.6115], ["Ga", 0.5048, 0.5019, 0.6106], ["Ga", 0.6699, 0.8332, 0.6109], ["Ga", 0.5037, 0.0042, 0.6127], ["Ga", 0.6703, 0.337, 0.6114], ["Ga", 0.8367, 0.6663, 0.609], ["Ga", 0.8319, 0.1691, 0.6133], ["N", 0.1656, 0.6682, 0.599], ["N", 0.3351, 0.0012, 0.5983], ["N", 0.1673, 0.1689, 0.5978], ["N", 0.3367, 0.5019, 0.5971], ["N", 0.5057, 0.8395, 0.598], ["N", 0.5023, 0.3334, 0.5979], ["N", 0.6705, 0.668, 0.5964], ["N", 0.8371, 0.0055, 0.5984], ["N", 0.6688, 0.1697, 0.5979], ["N", 0.8351, 0.4999, 0.5962], ["N", 0.0039, 0.8369, 0.5985], ["N", 0.9996, 0.3363, 0.5993], ["Ga", 0.166, 0.6668, 0.5559], ["Ga", 0.3336, 0.9998, 0.5557], ["Ga", 0.1667, 0.1668, 0.5552], ["Ga", 0.3339, 0.5004, 0.555], ["Ga", 0.5009, 0.8345, 0.5555], ["Ga", 0.5004, 0.3332, 0.5552], ["Ga", 0.6669, 0.6668, 0.5545], ["Ga", 0.8342, 0.0012, 0.5556], ["Ga", 0.667, 0.1668, 0.5555], ["Ga", 0.8337, 0.4994, 0.5545], ["Ga", 0.0013, 0.8344, 0.5555], ["Ga", 0.9994, 0.3337, 0.5559], ["N", 0.0, 0.5, 0.5413], ["N", 0.1667, 0.8333, 0.5413], ["N", 0.0, 0.0, 0.5413], ["N", 0.1667, 0.3333, 0.5413], ["N", 0.3333, 0.6667, 0.5413], ["N", 0.3333, 0.1667, 0.5413], ["N", 0.5, 0.5, 0.5413], ["N", 0.6667, 0.8333, 0.5413], ["N", 0.5, 0.0, 0.5413], ["N", 0.6667, 0.3333, 0.5413], ["N", 0.8333, 0.6667, 0.5413], ["N", 0.8333, 0.1667, 0.5413], ["Ga", 0.0, 0.5, 0.4986], ["Ga", 0.1667, 0.8333, 0.4986], ["Ga", 0.0, 0.0, 0.4986], ["Ga", 0.1667, 0.3333, 0.4986], ["Ga", 0.3333, 0.6667, 0.4986], ["Ga", 0.3333, 0.1667, 0.4986], ["Ga", 0.5, 0.5, 0.4986], ["Ga", 0.6667, 0.8333, 0.4986], ["Ga", 0.5, 0.0, 0.4986], ["Ga", 0.6667, 0.3333, 0.4986], ["Ga", 0.8333, 0.6667, 0.4986], ["Ga", 0.8333, 0.1667, 0.4986], ["N", 0.1667, 0.6667, 0.4846], ["N", 0.3333, 1.0, 0.4846], ["N", 0.1667, 0.1667, 0.4846], ["N", 0.3333, 0.5, 0.4846], ["N", 0.5, 0.8333, 0.4846], ["N", 0.5, 0.3333, 0.4846], ["N", 0.6667, 0.6667, 0.4846], ["N", 0.8333, 1.0, 0.4846], ["N", 0.6667, 0.1667, 0.4846], ["N", 0.8333, 0.5, 0.4846], ["N", 0.0, 0.8333, 0.4846], ["N", 1.0, 0.3333, 0.4846], ["Ga", 0.1667, 0.6667, 0.4419], ["Ga", 0.3333, 1.0, 0.4419], ["Ga", 0.1667, 0.1667, 0.4419], ["Ga", 0.3333, 0.5, 0.4419], ["Ga", 0.5, 0.8333, 0.4419], ["Ga", 0.5, 0.3333, 0.4419], ["Ga", 0.6667, 0.6667, 0.4419], ["Ga", 0.8333, 1.0, 0.4419], ["Ga", 0.6667, 0.1667, 0.4419], ["Ga", 0.8333, 0.5, 0.4419], ["Ga", 0.0, 0.8333, 0.4419], ["Ga", 1.0, 0.3333, 0.4419], ["N", 0.0, 0.5, 0.428], ["N", 0.1667, 0.8333, 0.428], ["N", 0.0, 0.0, 0.428], ["N", 0.1667, 0.3333, 0.428], ["N", 0.3333, 0.6667, 0.428], ["N", 0.3333, 0.1667, 0.428], ["N", 0.5, 0.5, 0.428], ["N", 0.6667, 0.8333, 0.428], ["N", 0.5, 0.0, 0.428], ["N", 0.6667, 0.3333, 0.428], ["N", 0.8333, 0.6667, 0.428], ["N", 0.8333, 0.1667, 0.428], ["Ga", 0.0, 0.5, 0.3853], ["Ga", 0.1667, 0.8333, 0.3853], ["Ga", 0.0, 0.0, 0.3853], ["Ga", 0.1667, 0.3333, 0.3853], ["Ga", 0.3333, 0.6667, 0.3853], ["Ga", 0.3333, 0.1667, 0.3853], ["Ga", 0.5, 0.5, 0.3853], ["Ga", 0.6667, 0.8333, 0.3853], ["Ga", 0.5, 0.0, 0.3853], ["Ga", 0.6667, 0.3333, 0.3853], ["Ga", 0.8333, 0.6667, 0.3853], ["Ga", 0.8333, 0.1667, 0.3853], ["N", 0.1667, 0.6667, 0.3714], ["N", 0.3333, 1.0, 0.3714], ["N", 0.1667, 0.1667, 0.3714], ["N", 0.3333, 0.5, 0.3714], ["N", 0.5, 0.8333, 0.3714], ["N", 0.5, 0.3333, 0.3714], ["N", 0.6667, 0.6667, 0.3714], ["N", 0.8333, 1.0, 0.3714], ["N", 0.6667, 0.1667, 0.3714], ["N", 0.8333, 0.5, 0.3714], ["N", 0.0, 0.8333, 0.3714], ["N", 1.0, 0.3333, 0.3714], ["H", 0.3333, 1.0, 0.3491], ["H", 0.1667, 0.1667, 0.3491], ["H", 0.3333, 0.5, 0.3491], ["H", 0.5, 0.8333, 0.3491], ["H", 0.6667, 0.6667, 0.3491], ["H", 0.6667, 0.1667, 0.3491], ["H", 0.8333, 0.5, 0.3491], ["H", 0.0, 0.8333, 0.3491], ["H", 1.0, 0.3333, 0.3491], ["Ga", 0.996, 0.4948, 0.0002], ["Ga", 0.1613, 0.8272, 0.9963], ["Ga", 0.0028, 0.9993, 0.9967], ["Ga", 0.1682, 0.329, 0.9999], ["Ga", 0.3357, 0.6675, 0.0033], ["Ga", 0.3318, 0.1626, 0.9986], ["Ga", 0.5012, 0.4998, 0.0026], ["Ga", 0.6687, 0.834, 0.009], ["Ga", 0.4984, 0.9947, 0.0009], ["Ga", 0.6659, 0.3279, 0.998], ["Ga", 0.8291, 0.6589, 0.0035], ["Ga", 0.8366, 0.1684, 0.9992], ["N", 0.1658, 0.6658, 0.0128], ["N", 0.3291, 0.992, 0.0126], ["N", 0.1668, 0.1635, 0.014], ["N", 0.333, 0.4984, 0.0144], ["N", 0.502, 0.8338, 0.0165], ["N", 0.4998, 0.3305, 0.0132], ["N", 0.6659, 0.6666, 0.0167], ["N", 0.8373, 0.0004, 0.0135], ["N", 0.6648, 0.161, 0.0136], ["N", 0.8299, 0.4924, 0.0155], ["N", 0.9988, 0.8299, 0.0123], ["N", 0.0039, 0.3322, 0.0143], ["Ga", 0.1653, 0.667, 0.0562], ["Ga", 0.332, 0.9988, 0.0558], ["Ga", 0.1671, 0.1664, 0.0561], ["Ga", 0.3325, 0.4987, 0.0571], ["Ga", 0.4992, 0.8342, 0.0587], ["Ga", 0.5002, 0.3316, 0.0561], ["Ga", 0.6665, 0.6652, 0.0588], ["Ga", 0.837, 0.0031, 0.057], ["Ga", 0.6668, 0.1666, 0.0562], ["Ga", 0.8326, 0.4976, 0.0571], ["Ga", 0.0012, 0.8342, 0.0558], ["Ga", 0.001, 0.3336, 0.0565], ["N", 0.0, 0.5, 0.0706], ["N", 0.1667, 0.8333, 0.0706], ["N", 0.0, 0.0, 0.0706], ["N", 0.1667, 0.3333, 0.0706], ["N", 0.3333, 0.6667, 0.0706], ["N", 0.3333, 0.1667, 0.0706], ["N", 0.5, 0.5, 0.0706], ["N", 0.6667, 0.8333, 0.0706], ["N", 0.5, 0.0, 0.0706], ["N", 0.6667, 0.3333, 0.0706], ["N", 0.8333, 0.6667, 0.0706], ["N", 0.8333, 0.1667, 0.0706], ["Ga", 0.0, 0.5, 0.1133], ["Ga", 0.1667, 0.8333, 0.1133], ["Ga", 0.0, 0.0, 0.1133], ["Ga", 0.1667, 0.3333, 0.1133], ["Ga", 0.3333, 0.6667, 0.1133], ["Ga", 0.3333, 0.1667, 0.1133], ["Ga", 0.5, 0.5, 0.1133], ["Ga", 0.6667, 0.8333, 0.1133], ["Ga", 0.5, 0.0, 0.1133], ["Ga", 0.6667, 0.3333, 0.1133], ["Ga", 0.8333, 0.6667, 0.1133], ["Ga", 0.8333, 0.1667, 0.1133], ["N", 0.1667, 0.6667, 0.1272], ["N", 0.3333, 1.0, 0.1272], ["N", 0.1667, 0.1667, 0.1272], ["N", 0.3333, 0.5, 0.1272], ["N", 0.5, 0.8333, 0.1272], ["N", 0.5, 0.3333, 0.1272], ["N", 0.6667, 0.6667, 0.1272], ["N", 0.8333, 1.0, 0.1272], ["N", 0.6667, 0.1667, 0.1272], ["N", 0.8333, 0.5, 0.1272], ["N", 0.0, 0.8333, 0.1272], ["N", 1.0, 0.3333, 0.1272], ["Ga", 0.1667, 0.6667, 0.1699], ["Ga", 0.3333, 1.0, 0.1699], ["Ga", 0.1667, 0.1667, 0.1699], ["Ga", 0.3333, 0.5, 0.1699], ["Ga", 0.5, 0.8333, 0.1699], ["Ga", 0.5, 0.3333, 0.1699], ["Ga", 0.6667, 0.6667, 0.1699], ["Ga", 0.8333, 1.0, 0.1699], ["Ga", 0.6667, 0.1667, 0.1699], ["Ga", 0.8333, 0.5, 0.1699], ["Ga", 0.0, 0.8333, 0.1699], ["Ga", 1.0, 0.3333, 0.1699], ["N", 0.0, 0.5, 0.1839], ["N", 0.1667, 0.8333, 0.1839], ["N", 0.0, 0.0, 0.1839], ["N", 0.1667, 0.3333, 0.1839], ["N", 0.3333, 0.6667, 0.1839], ["N", 0.3333, 0.1667, 0.1839], ["N", 0.5, 0.5, 0.1839], ["N", 0.6667, 0.8333, 0.1839], ["N", 0.5, 0.0, 0.1839], ["N", 0.6667, 0.3333, 0.1839], ["N", 0.8333, 0.6667, 0.1839], ["N", 0.8333, 0.1667, 0.1839], ["Ga", 0.0, 0.5, 0.2265], ["Ga", 0.1667, 0.8333, 0.2265], ["Ga", 0.0, 0.0, 0.2265], ["Ga", 0.1667, 0.3333, 0.2265], ["Ga", 0.3333, 0.6667, 0.2265], ["Ga", 0.3333, 0.1667, 0.2265], ["Ga", 0.5, 0.5, 0.2265], ["Ga", 0.6667, 0.8333, 0.2265], ["Ga", 0.5, 0.0, 0.2265], ["Ga", 0.6667, 0.3333, 0.2265], ["Ga", 0.8333, 0.6667, 0.2265], ["Ga", 0.8333, 0.1667, 0.2265], ["N", 0.1667, 0.6667, 0.2405], ["N", 0.3333, 1.0, 0.2405], ["N", 0.1667, 0.1667, 0.2405], ["N", 0.3333, 0.5, 0.2405], ["N", 0.5, 0.8333, 0.2405], ["N", 0.5, 0.3333, 0.2405], ["N", 0.6667, 0.6667, 0.2405], ["N", 0.8333, 1.0, 0.2405], ["N", 0.6667, 0.1667, 0.2405], ["N", 0.8333, 0.5, 0.2405], ["N", 0.0, 0.8333, 0.2405], ["N", 1.0, 0.3333, 0.2405], ["H", 0.3333, 1.0, 0.2628], ["H", 0.1667, 0.1667, 0.2628], ["H", 0.3333, 0.5, 0.2628], ["H", 0.5, 0.8333, 0.2628], ["H", 0.6667, 0.6667, 0.2628], ["H", 0.6667, 0.1667, 0.2628], ["H", 0.8333, 0.5, 0.2628], ["H", 0.0, 0.8333, 0.2628], ["H", 1.0, 0.3333, 0.2628], ["O", 0.511, 0.0417, 0.6525], ["Sc", 0.036, 0.3787, 0.6778], ["Sc", 0.3358, 0.0143, 0.93], ["O", 0.1393, 0.1294, 0.7954], ["O", 0.8503, 0.1831, 0.9602], ["Sc", 0.4497, 0.196, 0.8748], ["B", 0.5487, 0.8023, 0.7067], ["O", 0.2062, 0.4506, 0.8282], ["O", 0.4343, 0.7971, 0.9187], ["O", 0.0177, 0.0121, 0.9578], ["B", 0.4395, 0.8189, 0.9478], ["Sc", 0.5641, 0.9272, 0.8837], ["Sc", 0.1469, 0.0765, 0.7517], ["O", 0.7523, 0.0436, 0.8027], ["O", 0.0664, 0.5568, 0.8714], ["Sc", 0.7118, 0.1957, 0.8239], ["Sc", 0.176, 0.1863, 0.6766], ["O", 0.4321, 0.7904, 0.7209], ["B", 0.8033, 0.8365, 0.8656], ["O", 0.678, 0.0814, 0.8579], ["Sc", 0.8766, 0.1293, 0.8784], ["O", 0.0868, 0.753, 0.7173], ["O", 0.335, 0.1053, 0.7634], ["O", 0.1734, 0.3469, 0.6515], ["O", 0.9, 0.9718, 0.8622], ["O", 0.9591, 0.4928, 0.6548], ["O", 0.322, 0.1697, 0.6518], ["O", 0.3488, 0.6727, 0.6501], ["O", 0.1936, 0.814, 0.9028], ["O", 0.7501, 0.233, 0.723], ["Sc", 0.0077, 0.7052, 0.871], ["O", 0.0292, 0.6864, 0.8289], ["O", 0.7067, 0.3635, 0.6517], ["O", 0.311, 0.2266, 0.8496], ["O", 0.596, 0.0959, 0.7808], ["O", 0.0498, 0.226, 0.9056], ["O", 0.769, 0.6038, 0.9663], ["Sc", 0.5081, 0.7121, 0.8296], ["O", 0.7102, 0.5914, 0.804], ["Sc", 0.1533, 0.1539, 0.9326], ["Sc", 0.5364, 0.1787, 0.7465], ["O", 0.9934, 0.1869, 0.6974], ["O", 0.651, 0.7239, 0.7556], ["O", 0.7281, 0.021, 0.9098], ["B", 0.0109, 0.7479, 0.7416], ["O", 0.4862, 0.9528, 0.9597], ["Sc", 0.3342, 0.1664, 0.8067], ["O", 0.6792, 0.9259, 0.7081], ["O", 0.2404, 0.6038, 0.7629], ["O", 0.3947, 0.497, 0.8976], ["Sc", 0.6909, 0.6614, 0.6726], ["Sc", 0.5999, 0.4155, 0.8288], ["O", 0.4375, 0.5903, 0.7944], ["Sc", 0.3032, 0.3938, 0.8579], ["Sc", 0.813, 0.8731, 0.7377], ["Sc", 0.8203, 0.4433, 0.7287], ["O", 0.5254, 0.856, 0.7936], ["O", 0.3946, 0.7005, 0.9646], ["B", 0.3054, 0.3745, 0.7279], ["O", 0.1914, 0.3387, 0.959], ["B", 0.6227, 0.9937, 0.7902], ["O", 0.4992, 0.5309, 0.8451], ["O", 0.1671, 0.8213, 0.9539], ["Sc", 0.2563, 0.6656, 0.8903], ["Sc", 0.0338, 0.8494, 0.6816], ["O", 0.3968, 0.4857, 0.7448], ["Sc", 0.4589, 0.7141, 0.7607], ["Sc", 0.0269, 0.4554, 0.8334], ["Sc", 0.3444, 0.0308, 0.6746], ["Sc", 0.819, 0.4747, 0.9352], ["Sc", 0.3424, 0.5172, 0.9376], ["O", 0.3184, 0.1411, 0.9594], ["O", 0.6412, 0.3896, 0.7516], ["O", 0.9716, 0.4838, 0.9612], ["Sc", 0.6898, 0.1528, 0.9328], ["O", 0.8293, 0.7265, 0.8706], ["O", 0.5258, 0.5175, 0.6504], ["O", 0.8518, 0.825, 0.6977], ["O", 0.6637, 0.3045, 0.9585], ["Sc", 0.5706, 0.518, 0.7694], ["O", 0.9965, 0.8572, 0.7516], ["B", 0.8283, 0.5005, 0.6618], ["O", 0.4905, 0.1332, 0.7045], ["O", 0.8386, 0.3253, 0.9129], ["Sc", 0.605, 0.578, 0.8834], ["O", 0.9996, 0.4378, 0.7218], ["O", 0.1724, 0.0298, 0.702], ["O", 0.9698, 0.6699, 0.9197], ["O", 0.0142, 0.3208, 0.7813], ["O", 0.4532, 0.3576, 0.797], ["O", 0.5188, 0.1936, 0.8319], ["O", 0.9424, 0.6211, 0.7563], ["O", 0.8115, 0.4124, 0.8195], ["Sc", 0.8872, 0.601, 0.7993], ["O", 0.8175, 0.1629, 0.6549], ["Sc", 0.9499, 0.2416, 0.7379], ["O", 0.2749, 0.113, 0.9043], ["Sc", 0.0106, 0.3473, 0.9345], ["O", 0.1863, 0.5326, 0.923], ["O", 0.7132, 0.8296, 0.6496], ["O", 0.1837, 0.2835, 0.7435], ["O", 0.4033, 0.7564, 0.8592], ["O", 0.7994, 0.5148, 0.6918], ["Sc", 0.1876, 0.6314, 0.7235], ["B", 0.1022, 0.76, 0.9273], ["B", 0.6496, 0.5649, 0.9505], ["O", 0.3301, 0.349, 0.7006], ["O", 0.1787, 0.857, 0.6543], ["O", 0.5057, 0.0809, 0.9042], ["O", 0.6627, 0.5408, 0.9225], ["O", 0.9303, 0.2496, 0.8397], ["O", 0.5994, 0.3957, 0.8734], ["Sc", 0.8339, 0.9995, 0.6741], ["O", 0.0097, 0.0086, 0.6538], ["O", 0.2145, 0.5162, 0.6962], ["Sc", 0.3683, 0.5341, 0.6709], ["O", 0.9262, 0.0602, 0.7566], ["Sc", 0.6616, 0.188, 0.6789], ["Sc", 0.9645, 0.1437, 0.8015], ["Sc", 0.2386, 0.4371, 0.7813], ["O", 0.5237, 0.5385, 0.9625], ["O", 0.8453, 0.6367, 0.6492], ["O", 0.6585, 0.7916, 0.8664], ["O", 0.5412, 0.6827, 0.6956]]}, "structure_after_r2scan": {"lattice_angstrom": [[9.567, 5.524, 0.0], [-9.567, 5.524, 0.0], [0.0, 0.0, 45.856]], "sites_fractional": [["Ga", 0.9953, 0.4998, 0.6127], ["Ga", 0.1654, 0.8329, 0.614], ["Ga", 0.9978, 1.0, 0.6129], ["Ga", 0.1647, 0.3347, 0.6114], ["Ga", 0.3345, 0.6692, 0.6114], ["Ga", 0.3305, 0.1668, 0.6116], ["Ga", 0.4995, 0.4991, 0.6107], ["Ga", 0.6666, 0.8325, 0.6106], ["Ga", 0.5, 0.0026, 0.6124], ["Ga", 0.6669, 0.3342, 0.611], ["Ga", 0.8335, 0.662, 0.6107], ["Ga", 0.8284, 0.1664, 0.6138], ["N", 0.1628, 0.6663, 0.5989], ["N", 0.3305, 0.9986, 0.5984], ["N", 0.1635, 0.1667, 0.598], ["N", 0.3321, 0.4988, 0.5972], ["N", 0.5023, 0.838, 0.5978], ["N", 0.4988, 0.3313, 0.5979], ["N", 0.6683, 0.6659, 0.5972], ["N", 0.8338, 0.0037, 0.5983], ["N", 0.6664, 0.1677, 0.5978], ["N", 0.8326, 0.4985, 0.5964], ["N", 0.9989, 0.8334, 0.599], ["N", 0.9959, 0.333, 0.599], ["Ga", 0.1657, 0.6668, 0.556], ["Ga", 0.3329, 0.9994, 0.5558], ["Ga", 0.1661, 0.1667, 0.5555], ["Ga", 0.3331, 0.4997, 0.5552], ["Ga", 0.5004, 0.8344, 0.5554], ["Ga", 0.4999, 0.3329, 0.5553], ["Ga", 0.6671, 0.6666, 0.555], ["Ga", 0.834, 0.0013, 0.5557], ["Ga", 0.6669, 0.1665, 0.5555], ["Ga", 0.8335, 0.4998, 0.5547], ["Ga", 0.0004, 0.8338, 0.5559], ["Ga", 0.9989, 0.3331, 0.5559], ["N", 0.0, 0.5, 0.5413], ["N", 0.1667, 0.8333, 0.5413], ["N", 0.0, 0.0, 0.5413], ["N", 0.1667, 0.3333, 0.5413], ["N", 0.3333, 0.6667, 0.5413], ["N", 0.3333, 0.1667, 0.5413], ["N", 0.5, 0.5, 0.5413], ["N", 0.6667, 0.8333, 0.5413], ["N", 0.5, 0.0, 0.5413], ["N", 0.6667, 0.3333, 0.5413], ["N", 0.8333, 0.6667, 0.5413], ["N", 0.8333, 0.1667, 0.5413], ["Ga", 0.0, 0.5, 0.4986], ["Ga", 0.1667, 0.8333, 0.4986], ["Ga", 0.0, 0.0, 0.4986], ["Ga", 0.1667, 0.3333, 0.4986], ["Ga", 0.3333, 0.6667, 0.4986], ["Ga", 0.3333, 0.1667, 0.4986], ["Ga", 0.5, 0.5, 0.4986], ["Ga", 0.6667, 0.8333, 0.4986], ["Ga", 0.5, 0.0, 0.4986], ["Ga", 0.6667, 0.3333, 0.4986], ["Ga", 0.8333, 0.6667, 0.4986], ["Ga", 0.8333, 0.1667, 0.4986], ["N", 0.1667, 0.6667, 0.4846], ["N", 0.3333, 1.0, 0.4846], ["N", 0.1667, 0.1667, 0.4846], ["N", 0.3333, 0.5, 0.4846], ["N", 0.5, 0.8333, 0.4846], ["N", 0.5, 0.3333, 0.4846], ["N", 0.6667, 0.6667, 0.4846], ["N", 0.8333, 1.0, 0.4846], ["N", 0.6667, 0.1667, 0.4846], ["N", 0.8333, 0.5, 0.4846], ["N", 0.0, 0.8333, 0.4846], ["N", 1.0, 0.3333, 0.4846], ["Ga", 0.1667, 0.6667, 0.4419], ["Ga", 0.3333, 1.0, 0.4419], ["Ga", 0.1667, 0.1667, 0.4419], ["Ga", 0.3333, 0.5, 0.4419], ["Ga", 0.5, 0.8333, 0.4419], ["Ga", 0.5, 0.3333, 0.4419], ["Ga", 0.6667, 0.6667, 0.4419], ["Ga", 0.8333, 1.0, 0.4419], ["Ga", 0.6667, 0.1667, 0.4419], ["Ga", 0.8333, 0.5, 0.4419], ["Ga", 0.0, 0.8333, 0.4419], ["Ga", 1.0, 0.3333, 0.4419], ["N", 0.0, 0.5, 0.428], ["N", 0.1667, 0.8333, 0.428], ["N", 0.0, 0.0, 0.428], ["N", 0.1667, 0.3333, 0.428], ["N", 0.3333, 0.6667, 0.428], ["N", 0.3333, 0.1667, 0.428], ["N", 0.5, 0.5, 0.428], ["N", 0.6667, 0.8333, 0.428], ["N", 0.5, 0.0, 0.428], ["N", 0.6667, 0.3333, 0.428], ["N", 0.8333, 0.6667, 0.428], ["N", 0.8333, 0.1667, 0.428], ["Ga", 0.0, 0.5, 0.3853], ["Ga", 0.1667, 0.8333, 0.3853], ["Ga", 0.0, 0.0, 0.3853], ["Ga", 0.1667, 0.3333, 0.3853], ["Ga", 0.3333, 0.6667, 0.3853], ["Ga", 0.3333, 0.1667, 0.3853], ["Ga", 0.5, 0.5, 0.3853], ["Ga", 0.6667, 0.8333, 0.3853], ["Ga", 0.5, 0.0, 0.3853], ["Ga", 0.6667, 0.3333, 0.3853], ["Ga", 0.8333, 0.6667, 0.3853], ["Ga", 0.8333, 0.1667, 0.3853], ["N", 0.1667, 0.6667, 0.3714], ["N", 0.3333, 1.0, 0.3714], ["N", 0.1667, 0.1667, 0.3714], ["N", 0.3333, 0.5, 0.3714], ["N", 0.5, 0.8333, 0.3714], ["N", 0.5, 0.3333, 0.3714], ["N", 0.6667, 0.6667, 0.3714], ["N", 0.8333, 1.0, 0.3714], ["N", 0.6667, 0.1667, 0.3714], ["N", 0.8333, 0.5, 0.3714], ["N", 0.0, 0.8333, 0.3714], ["N", 1.0, 0.3333, 0.3714], ["H", 0.3333, 1.0, 0.3491], ["H", 0.1667, 0.1667, 0.3491], ["H", 0.3333, 0.5, 0.3491], ["H", 0.5, 0.8333, 0.3491], ["H", 0.6667, 0.6667, 0.3491], ["H", 0.6667, 0.1667, 0.3491], ["H", 0.8333, 0.5, 0.3491], ["H", 0.0, 0.8333, 0.3491], ["H", 1.0, 0.3333, 0.3491], ["Ga", 0.9999, 0.4953, 0.999], ["Ga", 0.1615, 0.8271, 0.9958], ["Ga", 0.0058, 0.0019, 0.9959], ["Ga", 0.1691, 0.3313, 0.9995], ["Ga", 0.3353, 0.6678, 0.0025], ["Ga", 0.3344, 0.1631, 0.9976], ["Ga", 0.5023, 0.5019, 0.0015], ["Ga", 0.6705, 0.8342, 0.0082], ["Ga", 0.4982, 0.9936, 0.9996], ["Ga", 0.6678, 0.3274, 0.9981], ["Ga", 0.8303, 0.6591, 0.0031], ["Ga", 0.8373, 0.168, 0.9983], ["N", 0.1663, 0.6664, 0.0129], ["N", 0.33, 0.9921, 0.0121], ["N", 0.1705, 0.1664, 0.0135], ["N", 0.3348, 0.5001, 0.0141], ["N", 0.5027, 0.8333, 0.0156], ["N", 0.5018, 0.3325, 0.0126], ["N", 0.6669, 0.6667, 0.0163], ["N", 0.8391, 0.001, 0.0131], ["N", 0.665, 0.1591, 0.0133], ["N", 0.8339, 0.4929, 0.0148], ["N", 0.9995, 0.8309, 0.012], ["N", 0.0037, 0.3318, 0.014], ["Ga", 0.1651, 0.667, 0.0559], ["Ga", 0.3321, 0.9987, 0.0554], ["Ga", 0.1676, 0.1669, 0.0557], ["Ga", 0.3327, 0.499, 0.0567], ["Ga", 0.4992, 0.8342, 0.0581], ["Ga", 0.5002, 0.332, 0.0557], ["Ga", 0.6666, 0.6653, 0.0585], ["Ga", 0.8373, 0.0033, 0.0566], ["Ga", 0.6667, 0.1659, 0.0559], ["Ga", 0.8333, 0.4976, 0.0567], ["Ga", 0.0013, 0.8344, 0.0555], ["Ga", 0.0008, 0.3336, 0.0561], ["N", 0.0, 0.5, 0.0706], ["N", 0.1667, 0.8333, 0.0706], ["N", 0.0, 0.0, 0.0706], ["N", 0.1667, 0.3333, 0.0706], ["N", 0.3333, 0.6667, 0.0706], ["N", 0.3333, 0.1667, 0.0706], ["N", 0.5, 0.5, 0.0706], ["N", 0.6667, 0.8333, 0.0706], ["N", 0.5, 0.0, 0.0706], ["N", 0.6667, 0.3333, 0.0706], ["N", 0.8333, 0.6667, 0.0706], ["N", 0.8333, 0.1667, 0.0706], ["Ga", 0.0, 0.5, 0.1133], ["Ga", 0.1667, 0.8333, 0.1133], ["Ga", 0.0, 0.0, 0.1133], ["Ga", 0.1667, 0.3333, 0.1133], ["Ga", 0.3333, 0.6667, 0.1133], ["Ga", 0.3333, 0.1667, 0.1133], ["Ga", 0.5, 0.5, 0.1133], ["Ga", 0.6667, 0.8333, 0.1133], ["Ga", 0.5, 0.0, 0.1133], ["Ga", 0.6667, 0.3333, 0.1133], ["Ga", 0.8333, 0.6667, 0.1133], ["Ga", 0.8333, 0.1667, 0.1133], ["N", 0.1667, 0.6667, 0.1272], ["N", 0.3333, 1.0, 0.1272], ["N", 0.1667, 0.1667, 0.1272], ["N", 0.3333, 0.5, 0.1272], ["N", 0.5, 0.8333, 0.1272], ["N", 0.5, 0.3333, 0.1272], ["N", 0.6667, 0.6667, 0.1272], ["N", 0.8333, 1.0, 0.1272], ["N", 0.6667, 0.1667, 0.1272], ["N", 0.8333, 0.5, 0.1272], ["N", 0.0, 0.8333, 0.1272], ["N", 1.0, 0.3333, 0.1272], ["Ga", 0.1667, 0.6667, 0.1699], ["Ga", 0.3333, 1.0, 0.1699], ["Ga", 0.1667, 0.1667, 0.1699], ["Ga", 0.3333, 0.5, 0.1699], ["Ga", 0.5, 0.8333, 0.1699], ["Ga", 0.5, 0.3333, 0.1699], ["Ga", 0.6667, 0.6667, 0.1699], ["Ga", 0.8333, 1.0, 0.1699], ["Ga", 0.6667, 0.1667, 0.1699], ["Ga", 0.8333, 0.5, 0.1699], ["Ga", 0.0, 0.8333, 0.1699], ["Ga", 1.0, 0.3333, 0.1699], ["N", 0.0, 0.5, 0.1839], ["N", 0.1667, 0.8333, 0.1839], ["N", 0.0, 0.0, 0.1839], ["N", 0.1667, 0.3333, 0.1839], ["N", 0.3333, 0.6667, 0.1839], ["N", 0.3333, 0.1667, 0.1839], ["N", 0.5, 0.5, 0.1839], ["N", 0.6667, 0.8333, 0.1839], ["N", 0.5, 0.0, 0.1839], ["N", 0.6667, 0.3333, 0.1839], ["N", 0.8333, 0.6667, 0.1839], ["N", 0.8333, 0.1667, 0.1839], ["Ga", 0.0, 0.5, 0.2265], ["Ga", 0.1667, 0.8333, 0.2265], ["Ga", 0.0, 0.0, 0.2265], ["Ga", 0.1667, 0.3333, 0.2265], ["Ga", 0.3333, 0.6667, 0.2265], ["Ga", 0.3333, 0.1667, 0.2265], ["Ga", 0.5, 0.5, 0.2265], ["Ga", 0.6667, 0.8333, 0.2265], ["Ga", 0.5, 0.0, 0.2265], ["Ga", 0.6667, 0.3333, 0.2265], ["Ga", 0.8333, 0.6667, 0.2265], ["Ga", 0.8333, 0.1667, 0.2265], ["N", 0.1667, 0.6667, 0.2405], ["N", 0.3333, 1.0, 0.2405], ["N", 0.1667, 0.1667, 0.2405], ["N", 0.3333, 0.5, 0.2405], ["N", 0.5, 0.8333, 0.2405], ["N", 0.5, 0.3333, 0.2405], ["N", 0.6667, 0.6667, 0.2405], ["N", 0.8333, 1.0, 0.2405], ["N", 0.6667, 0.1667, 0.2405], ["N", 0.8333, 0.5, 0.2405], ["N", 0.0, 0.8333, 0.2405], ["N", 1.0, 0.3333, 0.2405], ["H", 0.3333, 1.0, 0.2628], ["H", 0.1667, 0.1667, 0.2628], ["H", 0.3333, 0.5, 0.2628], ["H", 0.5, 0.8333, 0.2628], ["H", 0.6667, 0.6667, 0.2628], ["H", 0.6667, 0.1667, 0.2628], ["H", 0.8333, 0.5, 0.2628], ["H", 0.0, 0.8333, 0.2628], ["H", 1.0, 0.3333, 0.2628], ["O", 0.5036, 0.0401, 0.6518], ["Sc", 0.0208, 0.368, 0.68], ["Sc", 0.3309, 0.004, 0.9286], ["O", 0.1104, 0.0774, 0.7967], ["O", 0.8522, 0.1791, 0.9592], ["Sc", 0.4314, 0.1949, 0.8746], ["B", 0.5379, 0.7883, 0.7096], ["O", 0.2287, 0.5079, 0.8398], ["O", 0.4301, 0.7928, 0.9169], ["O", 0.0314, 0.0254, 0.9575], ["B", 0.4312, 0.8146, 0.9458], ["Sc", 0.556, 0.9392, 0.881], ["Sc", 0.1261, 0.0496, 0.7521], ["O", 0.7488, 0.0554, 0.8047], ["O", 0.0341, 0.5731, 0.8633], ["Sc", 0.6718, 0.1943, 0.8229], ["Sc", 0.1615, 0.1732, 0.6766], ["O", 0.4251, 0.7736, 0.7257], ["B", 0.7643, 0.8284, 0.8634], ["O", 0.6966, 0.1118, 0.8583], ["Sc", 0.8741, 0.1166, 0.879], ["O", 0.072, 0.7264, 0.7209], ["O", 0.3143, 0.0754, 0.7635], ["O", 0.159, 0.3397, 0.6523], ["O", 0.8754, 0.9575, 0.8567], ["O", 0.9527, 0.4815, 0.6533], ["O", 0.3099, 0.1613, 0.6517], ["O", 0.3486, 0.6714, 0.6497], ["O", 0.1812, 0.8103, 0.9026], ["O", 0.7459, 0.2158, 0.7219], ["Sc", 0.973, 0.7151, 0.87], ["O", 0.9684, 0.7331, 0.8291], ["O", 0.6981, 0.3565, 0.6511], ["O", 0.301, 0.2469, 0.8492], ["O", 0.5719, 0.0724, 0.7825], ["O", 0.0601, 0.2196, 0.9045], ["O", 0.7692, 0.5995, 0.9663], ["Sc", 0.4473, 0.6844, 0.8336], ["O", 0.6632, 0.5197, 0.805], ["Sc", 0.1761, 0.1674, 0.933], ["Sc", 0.5144, 0.1459, 0.7466], ["O", 0.9847, 0.1772, 0.6992], ["O", 0.6426, 0.6917, 0.7559], ["O", 0.72, 0.0151, 0.909], ["B", 0.9907, 0.7231, 0.7442], ["O", 0.484, 0.9502, 0.9582], ["Sc", 0.3048, 0.129, 0.8061], ["O", 0.6686, 0.9104, 0.7106], ["O", 0.242, 0.5815, 0.7673], ["O", 0.3771, 0.4133, 0.9069], ["Sc", 0.6772, 0.6635, 0.6712], ["Sc", 0.4936, 0.41, 0.8299], ["O", 0.4386, 0.5664, 0.7985], ["Sc", 0.2338, 0.3634, 0.871], ["Sc", 0.7974, 0.8529, 0.7385], ["Sc", 0.8123, 0.4191, 0.7316], ["O", 0.5311, 0.8425, 0.7959], ["O", 0.3728, 0.6949, 0.963], ["B", 0.2913, 0.3584, 0.7284], ["O", 0.1898, 0.3508, 0.9588], ["B", 0.6171, 0.9837, 0.7931], ["O", 0.452, 0.5297, 0.8563], ["O", 0.1616, 0.8199, 0.9536], ["Sc", 0.2228, 0.662, 0.8816], ["Sc", 0.0237, 0.8284, 0.6848], ["O", 0.3859, 0.47, 0.7446], ["Sc", 0.4575, 0.6938, 0.7645], ["Sc", 0.0248, 0.42, 0.8311], ["Sc", 0.3349, 0.0214, 0.6738], ["Sc", 0.8264, 0.472, 0.9357], ["Sc", 0.3388, 0.5186, 0.9354], ["O", 0.3294, 0.1434, 0.9583], ["O", 0.619, 0.3545, 0.7507], ["O", 0.9924, 0.487, 0.9594], ["Sc", 0.6882, 0.1493, 0.9323], ["O", 0.782, 0.7196, 0.8743], ["O", 0.5116, 0.5124, 0.6504], ["O", 0.8413, 0.8155, 0.6972], ["O", 0.6743, 0.3027, 0.9591], ["Sc", 0.5568, 0.4835, 0.7676], ["O", 0.9765, 0.8364, 0.7503], ["B", 0.8228, 0.4863, 0.6623], ["O", 0.4789, 0.116, 0.7043], ["O", 0.8434, 0.3228, 0.9125], ["Sc", 0.586, 0.5476, 0.887], ["O", 0.9975, 0.42, 0.7288], ["O", 0.1603, 0.0154, 0.7023], ["O", 0.9587, 0.6707, 0.9204], ["O", 0.0319, 0.3021, 0.7901], ["O", 0.3863, 0.3216, 0.7918], ["O", 0.4765, 0.1669, 0.8319], ["O", 0.917, 0.6018, 0.7602], ["O", 0.8365, 0.3896, 0.8158], ["Sc", 0.8588, 0.5765, 0.8041], ["O", 0.8113, 0.1581, 0.6554], ["Sc", 0.9506, 0.224, 0.7414], ["O", 0.262, 0.0971, 0.903], ["Sc", 0.0127, 0.3396, 0.9331], ["O", 0.1901, 0.5031, 0.9084], ["O", 0.7018, 0.8309, 0.6497], ["O", 0.1728, 0.2643, 0.7447], ["O", 0.3816, 0.7958, 0.8575], ["O", 0.8066, 0.4841, 0.6931], ["Sc", 0.181, 0.6141, 0.729], ["B", 0.0931, 0.7592, 0.9271], ["B", 0.6483, 0.5527, 0.9506], ["O", 0.3098, 0.3393, 0.7004], ["O", 0.1643, 0.848, 0.6547], ["O", 0.5024, 0.0853, 0.9031], ["O", 0.6574, 0.5084, 0.9239], ["O", 0.0037, 0.2451, 0.8467], ["O", 0.5864, 0.3913, 0.8678], ["Sc", 0.8254, 0.995, 0.676], ["O", 0.9969, 0.0057, 0.6538], ["O", 0.197, 0.5188, 0.6956], ["Sc", 0.353, 0.5276, 0.6718], ["O", 0.9127, 0.0392, 0.758], ["Sc", 0.6545, 0.1861, 0.6793], ["Sc", 0.9543, 0.1096, 0.8088], ["Sc", 0.246, 0.4075, 0.7829], ["O", 0.5271, 0.5456, 0.9613], ["O", 0.833, 0.6245, 0.6516], ["O", 0.6285, 0.804, 0.8617], ["O", 0.5274, 0.6716, 0.6963]]}, "definitions": "The barrier for holes is the channel's valence edge less the insulator's, and that for electrons is the insulator's conduction edge less the channel's. By our own rule, the glass's valence edge passes over one filled level for every 20 anions, which in oxides usually puts it 0.2 to 0.7 eV under the highest, and with nitrogen can put it further. Its conduction edge passes over up to as many empty levels that are spread over fewer than ten atoms.", "run_times": ["r²SCAN and HSE06 on the channel's crystal (4 atoms): 11 s on 16 vCPUs (Intel Xeon).", "melt, quench and vibrations of the glass with PET-MAD, 6 runs (110 atoms): 2,205 to 3,128 s each on 4 vCPUs (AMD EPYC).", "r²SCAN relaxation of the glass in the DFT code, 6 runs (110 atoms): 104 to 653 s each on 16 vCPUs (AMD EPYC, Intel Xeon).", "levels of the glass in the DFT code, once with HSE06 and twice with dielectric-dependent PBE0, 6 runs (110 atoms): 317 to 787 s each on 16 vCPUs (AMD EPYC, Intel Xeon).", "melt and quench of the insulator on the channel with PET-MAD, 10 runs (292 atoms): 1,120 to 2,130 s each on 16 vCPUs (AMD EPYC, Intel Xeon).", "r²SCAN relaxation of the stack in the DFT code, 10 runs (382 atoms): 392 to 1,082 s each on 16 vCPUs (AMD EPYC, Intel Xeon)."]}